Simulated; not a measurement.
{"formula": "Mg3FeRh4", "space_group": "Pmmm", "property": "relaxed structure and formation energy", "method": {"name": "r²SCAN", "program": "dft", "known_error": "On magnetic metals in our tests, it missed measured formation enthalpies by 0.08 eV per atom and volumes by 2% on average. Its competing phases and elements may have used one too. Put on one zero, their energies agreed within 0.13 meV per atom in nine of ten, but about one magnetic run in fifty ended in another state."}, "notes": ["A learned potential took the relaxation's first steps, and DFT finished it. No distortion of lower symmetry was looked for, except any that an order of spins or orbitals brings, so the crystal may be unstable against one.", "The hull is built from a list of measured and predicted phases of these elements, in the same method. Most of those were relaxed by a learned potential and then loosely by DFT, which in a few left the potential's cell as it was.", "In our tests the cohesive energies of 22 transition metals missed by 0.4 eV per atom on average, and a compound carries its elements' errors in proportion.", "The states at the Fermi level are averaged over about 0.1 eV.", "A label such as Mg1 counts that element's sites, in the structure's order.", "The formation energy is relative to hcp Mg, ferromagnetic bcc Fe and fcc Rh.", "Our list of phases has no other structure of this formula, so none was compared.", "r²SCAN puts the magnetic metals Cr, Fe and Co too low in energy beside many of their compounds, so one that has been made can seem unstable, most of all where that element is among its competing phases. In our tests, the formation energies of CoSb, Co₂P, Zr₂Co, HfCo₂, FeGe, FeSi and Cr₃Si lay about 0.1 to 0.2 eV per atom above measured ones, but those of Pt's alloys with Cr or Fe (CrPt₃, FePt, FePt₃ and Fe₃Pt) lay about as far below.", "r²SCAN can give a metal moments that are too large, or that the real one lacks, and can choose the wrong order."], "structure": {"cell": {"a": 3.059, "b": 4.332, "c": 8.66}, "sites": [["Mg", "1a", 0, 0, 0], ["Mg", "2r", 0, 0.5, 0.2503], ["Fe", "1c", 0, 0, 0.5], ["Rh", "1f", 0.5, 0.5, 0], ["Rh", "1h", 0.5, 0.5, 0.5], ["Rh", "2s", 0.5, 0, 0.2637]], "relaxed_in": "r²SCAN", "before_relaxation": {"source": "a calculated one from the Alexandria database", "space_group": "Pmmm", "cell": {"a": 3.098, "b": 4.36, "c": 8.7}, "sites": [["Mg", "1a", 0, 0, 0], ["Mg", "2r", 0, 0.5, 0.2497], ["Fe", "1c", 0, 0, 0.5], ["Rh", "1f", 0.5, 0.5, 0], ["Rh", "1h", 0.5, 0.5, 0.5], ["Rh", "2s", 0.5, 0, 0.2646]]}}, "values": {"formation_energy_eV_per_atom": -0.432, "energy_above_hull_meV_per_atom": 6, "cohesive_energy_eV_per_atom": 4.38, "band_gap_eV": 0.0, "states_at_fermi_level_per_eV_per_atom": 0.33, "unenhanced_sommerfeld_coefficient_mJ_per_K2_per_mol_of_atoms": 0.78, "density_g_per_cm3": 7.82, "volume_Å3_per_atom": 14.34, "magnetic_order": "antiferromagnetic", "kind_of_order_is_decided_in_this_method": true, "net_moment_μB_per_formula_unit": 0.0, "dimensions_of_bonding": 3, "is_polar": false, "nearest_neighbours_Å": {"Fe–Rh": 2.56, "Mg–Rh": 2.65}, "neighbours": {"Mg1": "8 Rh (4 at 2.65 and 4 at 2.75 Å) and 6 Mg at 3.06 Å", "Mg2": "8 Rh at 2.65 Å, 4 Mg at 3.06 Å and 2 Fe at 3.06 Å", "Fe": "8 Rh (4 at 2.56 and 4 at 2.65 Å), 2 Fe at 3.06 Å and 4 Mg at 3.06 Å", "Rh1": "8 Mg at 2.65 Å and 6 Rh (2 at 3.06 and 4 at 3.15 Å)", "Rh2": "4 Mg at 2.65 Å, 4 Fe at 2.65 Å and 6 Rh (4 at 2.98 and 2 at 3.06 Å)", "Rh3": "2 Fe at 2.56 Å, 6 Mg (4 at 2.65 and 2 at 2.75 Å) and 6 Rh (2 at 2.98, 2 at 3.06 and 2 at 3.15 Å)"}, "lowest_mixture_of_other_formulas": [{"formula": "MgRh", "space_group": "Pm-3m", "share_of_atoms": 0.5, "formation_energy_eV_per_atom": -0.467, "structure_is_from": "the Materials Project"}, {"formula": "MgFeRh2", "space_group": "P4/mmm", "share_of_atoms": 0.5, "formation_energy_eV_per_atom": -0.41, "structure_is_from": "OQMD"}], "energy_above_that_mixture_meV_per_atom": 6}, "notes_on_the_results": {"notes": ["The relaxed crystal is itself among the listed phases, one from Alexandria."]}, "run_times": {"relaxation_and_ground_state": ["The learned potential PET-OMat, first guess at the structure, which DFT may not use (8 atoms): 10 s on 4 vCPUs (AMD EPYC).", "r²SCAN single point, 8 runs (8 atoms): from 12 s (80 k-points, spin-polarised) to 24 s (512 k-points, spin-polarised, light settings) on 4 vCPUs (AMD EPYC), summing to 2.6 min.", "r²SCAN single point, 11 runs (spin-polarised): from 12 s (16 atoms, 224 k-points, light settings) to 39 s (32 atoms, 128 k-points, light settings) on 16 vCPUs (AMD EPYC), summing to 3.5 min.", "r²SCAN relaxation, 4 runs (spin-polarised): from 13 s (8 atoms, 324 k-points, 5 steps) to 36 s (16 atoms, 352 k-points, 4 steps) on 16 vCPUs (AMD EPYC), summing to 92 s.", "r²SCAN single point (8 atoms, 420 k-points, spin-polarised, light settings): 49 s on 4 vCPUs (AMD EPYC).", "r²SCAN single point with band energies (16 atoms, 352 k-points, bands at 210 k-points, spin-polarised): 54 s on 16 vCPUs (AMD EPYC).", "Together these used 1.8 vCPU-hours."]}}